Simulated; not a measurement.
{"formula": "GaAl2As3", "space_group": "Cc", "property": "surface energy and band edges", "of": {"face": "(0 0 1)", "terminations": ["3 As, with GaAl2 at 0.82 Å beneath it as cut", "GaAl2, with 3 As at 0.82 Å beneath it as cut"]}, "method": {"name": "r²SCAN on a slab", "program": "dft"}, "notes": ["The cut breaks 4.8 Al–As (2.46 Å) and 2.4 Ga–As (2.46 Å) bonds per nm², for the two new faces together.", "The slab's two sides differ, so its energy and stress are their means, and any pair of numbers is in the order of the terminations.", "The slab is bare and stoichiometric. A learned potential (PET-OMat) chose its cut.", "The remaining notes are on the crystal's structure and ground state.", "The gap in r²SCAN is typically 20 to 30% too narrow, by our tests."], "caution": "Some of these results are doubtful; see the notes after them.", "values": {"mean_surface_energy_J_per_m2": null, "ionisation_energy_eV": null, "electron_affinity_eV": null}, "structure": {"cell": {"a": 6.948, "b": 12.043, "c": 6.948, "beta": 109.41}, "sites": [["Ga", "4a", 0, 0.0831, 0], ["Al", "4a", 0.0001, 0.2499, 0.4999], ["Al", "4a", 0.4993, 0.0834, 0.4999], ["As", "4a", 0.3745, 0.4166, 0.1248], ["As", "4a", 0.3749, 0.2501, 0.6251], ["As", "4a", 0.3752, 0.0834, 0.125]], "relaxed_in": "r²SCAN", "starting_structure": "a calculated one from the Alexandria database", "slab": {"atoms": 36, "thickness_A": 19.7, "surface_cell": {"a": 6.95, "b": 6.95, "gamma": 120.0}}}, "ground_state": {"method": "r²SCAN", "program": "dft", "energy_above_hull_meV_per_atom": 3, "magnetic_order": "none"}, "notes_on_the_results": {"notes": ["As cut, the slab has an electric field inside, from a polar cut or from charge that passes between its sides, and it wasn't relaxed. Another termination of this face needn't have one. Such a field tilts a slab's levels, and makes its energy depend on its thickness. So its figures are unreliable, and none is given as a value."], "on_the_method": {"known_error": "None applies, since it gives no value."}}, "run_times": {"this_property": ["The learned potential PET-OMat, first guess at the structure, which DFT may not use (12 atoms): 6 s on 4 vCPUs (AMD EPYC).", "The learned potential PET-OMat, screening and relaxations of candidate slabs, 5 runs (at most 128 atoms): from 27 s (1 face) to 4.4 min (15 faces) on 16 vCPUs, summing to 8.4 min.", "r²SCAN relaxation in a fixed cell, 4 runs (cell with vacuum): from 16 s (24 atoms, 9 k-points, 4 steps) to 91 s (108 atoms, 3 k-points, 4 steps) on 16 vCPUs (AMD EPYC), summing to 3.3 min.", "r²SCAN single point, 10 runs: from 11 s (12 atoms, 36 k-points) to 1.9 min (36 atoms, 9 k-points, cell with vacuum) on 4 vCPUs (AMD EPYC), summing to 5.8 min.", "r²SCAN single point, 19 runs: from 17 s (72 atoms, 2 k-points, cell with vacuum) to 3.7 min (72 atoms, 40 k-points, cell with vacuum) on 16 vCPUs (AMD EPYC), summing to 24 min.", "r²SCAN single point with band energies, 2 runs (cell with vacuum): 46 s (36 atoms, 9 k-points, bands at 20 k-points) and 4.6 min (108 atoms, 6 k-points, bands at 11 k-points) on 16 vCPUs (AMD EPYC).", "r²SCAN single point with band energies, 2 runs (12 atoms, bands at 1 k-point): 10 s (3×3×3 k-mesh) and 13 s (36 k-points) on 4 vCPUs (AMD EPYC).", "HSE06 single point with band energies (12 atoms, 36 k-points, bands at 1 k-point): 42 s on 16 vCPUs (Intel Xeon).", "HSE06 single point, 2 runs (cell with vacuum): 2.5 min (24 atoms, 4 k-points) and 31 min (72 atoms, 2 k-points) on 16 vCPUs (AMD EPYC).", "Together these used 20 vCPU-hours.", "These runs were for 8 cuts of its faces together."]}}